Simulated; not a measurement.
{"formula": "MnIn2Se2S2", "space_group": "R3m", "property": "orbital make-up of the electronic states", "method": {"name": "r²SCAN+rVV10, with Löwdin's projections of the states", "program": "our DFT code", "known_error": "In our tests on 61 crystals, our DFT code and VASP agreed within 0.05 eV on a centre and 1 point on a share nine times in ten, but another choice of orbitals often changes a share by 10 to 60% of itself, and typically moves a centre by 0.1 eV, or by 0.3 for an early metal's d and 0.7 for a metal's p."}, "notes": ["Our DFT code projects the states on free atoms' orbitals, made orthogonal by Löwdin's method, and our own script averages over energy, so counts and shares are approximate.", "A shell's centre is the mean energy of the middle 80% of its filled states, over all its element's atoms, and its marks are the means around their 10% and 90% points. Its count includes its share of the bonds, so a formally empty shell has one too.", "Energies are from the Fermi level, and states are counted down to −12 eV, or −17 for In 5s, In 5p, Se 4p and S 3p. A shell may have gaps between its marks, so its centre is a mean and needn't be a level. Weight in a distant band can pull a mark far out, and the centre too.", "Densities of states are of both spins, and are converged to about 5%, except beside narrow peaks and in dips. Those at the Fermi level are averaged over about 0.1 eV, so beside a steep edge they take in its tail.", "The rest of the states lies in shells that aren't named, such as most elements' outer s, or in no orbital, as between the atoms. Most metals' empty p shells aren't projected on, so their neighbours' counts and shares take in part of that weight.", "These states are calculated without spin–orbit coupling, which would split In 5p and Se 4p.", "The remaining notes are on the crystal's structure and ground state.", "r²SCAN+rVV10 can give a metal moments that are too large, or that the real one lacks, and can choose the wrong order."], "caution": "The crystal's structure or ground state is in some doubt; see the notes after the results.", "structure": {"cell": {"a": 4.026, "c": 36.718}, "sites": [["Mn", "3a", 0, 0, 0], ["In", "3a", 0, 0, 0.2229], ["In", "3a", 0, 0, 0.4427], ["Se", "3a", 0, 0, 0.5129], ["Se", "3a", 0, 0, 0.9268], ["S", "3a", 0, 0, 0.0844], ["S", "3a", 0, 0, 0.3452]], "relaxed_in": "r²SCAN+rVV10", "starting_structure": "a calculated one from the Alexandria database"}, "values": {"filled_shells": {"Mn 3d": {"electrons_per_atom": 5.3, "centre_eV": -2.52, "lower_mark_eV": -4.0, "upper_mark_eV": -0.8}, "In 5s": {"electrons_per_atom": 1.0, "centre_eV": -7.28, "lower_mark_eV": -13.6, "upper_mark_eV": -4.5}, "In 5p": {"electrons_per_atom": 1.6, "centre_eV": null, "lower_mark_eV": null, "upper_mark_eV": -2.7}, "Se 4p": {"electrons_per_atom": 4.6, "centre_eV": -3.38, "lower_mark_eV": -6.2, "upper_mark_eV": -1.6}, "S 3p": {"electrons_per_atom": 4.8, "centre_eV": -3.42, "lower_mark_eV": -6.0, "upper_mark_eV": -0.9}}, "states_at_the_fermi_level_per_eV_per_atom": 0.033, "mean_states_per_eV_per_atom_in_ranges_from_the_fermi_level": {"−1.5 to 0 eV": 0.37, "−0.3 to 0 eV": 0.11, "0 to 0.3 eV": 0.012, "0 to 1.5 eV": 0.23}, "shares_at_the_fermi_level_percent": {"S 3p": 52, "Mn 3d": 39, "In 5s": 3, "Se 4p": 2, "In 5p": 1, "the rest": 4}, "states_at_the_fermi_level_per_eV_per_atom_of_its_element": {"Mn 3d": 0.089, "In 5s": 0.003, "In 5p": 0.001, "Se 4p": 0.002, "S 3p": 0.06}}, "ground_state": {"method": "r²SCAN+rVV10", "program": "our DFT code", "energy_above_hull_meV_per_atom": 80, "magnetic_order": "antiferromagnetic"}, "notes_on_the_results": {"notes": ["Part of In 5p lies far down, among the s bands, which pull its lower mark down to −14.1 eV, and can pull its centre too, which comes out at −6.79 eV, so neither is given as a value.", "Within 1.5 eV of the Fermi level the density of states, per eV and atom and averaged over about 0.1 eV, is highest (0.70) at −0.75 eV. It stays above half of that from −1.28 to −0.58 eV. Within 1.5 eV of the Fermi level it is lowest (0.013) at +0.15 eV.", "The remaining notes are on the crystal's structure and ground state.", "A non-collinear magnetic order, of which none was calculated, is likely to be lower.", "In its magnetic order, a distortion strains the crystal by up to 0.4% and shifts atoms by up to 0.02 Å, which is averaged out in the structure that is given.", "The ground state's bands, in r²SCAN+rVV10, touch or overlap only slightly, and that functional can close a real gap."]}, "run_times": {"this_property": ["Our DFT code, r²SCAN+rVV10 single point with density of states (14 atoms, 135 k-points, 960-point k-mesh for the density of states, spin-polarised): 2.9 min on 16 vCPUs (AMD EPYC)."]}}